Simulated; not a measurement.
{"formula": "LaAg2BiO2Se2", "space_group": "P4mm", "property": "relaxed structure and formation energy", "method": {"name": "r²SCAN", "program": "dft", "known_error": "On compounds other than oxides and halides in our tests, it missed measured formation enthalpies by 0.06 eV per atom and volumes by 1.6% on average. Its competing phases and elements may have used any of our builds. Put on one zero, their energies agreed within 0.13 meV per atom in nine of ten, but about one magnetic run in fifty ended in another state."}, "notes": ["A learned potential took the relaxation's first steps, and DFT finished it. No distortion of lower symmetry was looked for, except any that an order of spins or orbitals brings, so the crystal may be unstable against one.", "The values with spin–orbit coupling rest on a further run, with no atom moved. All the others leave it out. In our tests on four compounds of Pb, formation energies lay 0.12 eV per atom below measured enthalpies on average without the coupling, and 0.03 below with it.", "The hull is built from a list of measured and predicted phases of these elements, in the same method. Most of those were relaxed by a learned potential and then loosely by DFT, which in a few left the potential's cell as it was.", "In our tests the cohesive energies of 22 transition metals missed by 0.4 eV per atom on average, and a compound carries its elements' errors in proportion.", "Without spin–orbit coupling, which lowers free atoms of Tl, Pb, Bi and Po, the cohesive energy is too high.", "A label such as Se1 counts that element's sites, in the structure's order.", "Our list of phases has no other structure of this formula, so none was compared.", "Its two gaps alone don't show whether spin–orbit coupling has inverted the bands.", "r²SCAN puts Cu's and Ag's filled d levels too high, so such a compound's gap is typically 0.6 to 1.1 eV too narrow, and can close.", "With spin–orbit coupling a gap in r²SCAN is usually too narrow, unless the bands are inverted, so it needn't be nearer the real one than the gap without."], "caution": "Some of these results are doubtful; see the notes after them.", "structure": {"cell": {"a": 4.066, "c": 9.49}, "sites": [["Ag", "2c", 0.5, 0, 0], ["La", "1a", 0, 0, 0.3693], ["Bi", "1b", 0.5, 0.5, 0.6255], ["O", "2c", 0.5, 0, 0.5044], ["Se", "1a", 0, 0, 0.8064], ["Se", "1b", 0.5, 0.5, 0.204]], "relaxed_in": "r²SCAN", "before_relaxation": {"source": "a calculated one from the Open Quantum Materials Database", "space_group": "P4mm", "cell": {"a": 4.082, "c": 9.392}, "sites": [["Ag", "2c", 0.5, 0, 0], ["La", "1a", 0, 0, 0.3682], ["Bi", "1b", 0.5, 0.5, 0.6279], ["O", "2c", 0.5, 0, 0.5022], ["Se", "1a", 0, 0, 0.803], ["Se", "1b", 0.5, 0.5, 0.2035]]}}, "values": {"formation_energy_eV_per_atom": -1.456, "energy_above_hull_meV_per_atom": 11, "cohesive_energy_eV_per_atom": 4.29, "band_gap_eV": 0.74, "gap_is_direct": false, "least_direct_gap_eV": 0.86, "density_g_per_cm3": 7.98, "volume_Å3_per_atom": 19.61, "magnetic_order": "none", "formation_energy_with_spin_orbit_eV_per_atom": -1.4, "band_gap_with_spin_orbit_eV": 0.54, "least_direct_gap_with_spin_orbit_eV": 0.61, "dimensions_of_bonding": 3, "is_polar": true, "nearest_neighbours_Å": {"Bi–O": 2.34, "La–O": 2.4, "Ag–Se": 2.74}, "neighbours": {"Ag": "4 Se (2 at 2.74 and 2 at 2.81 Å) and 4 Ag at 2.88 Å [AgSe₄ tetrahedron, angles 93 to 118°]", "La": "4 O at 2.40 Å and 4 Se at 3.28 Å [1 more Se at 4.15 Å]", "Bi": "4 O at 2.34 Å and 4 Se at 3.35 Å [1 more Se at 4.00 Å]", "O": "2 Bi at 2.34 Å and 2 La at 2.40 Å", "Se1": "4 Ag at 2.74 Å and 4 Bi at 3.35 Å", "Se2": "4 Ag at 2.81 Å and 4 La at 3.28 Å"}, "shortest_distances_of_other_pairs_Å": {"La–Bi": 3.77}, "lowest_mixture_of_other_formulas": [{"formula": "AgBiOSe", "space_group": "P4/nmm", "share_of_atoms": 0.5, "formation_energy_eV_per_atom": -0.713, "structure_is_from": "Alexandria"}, {"formula": "LaAgOSe", "space_group": "P4/nmm", "share_of_atoms": 0.5, "formation_energy_eV_per_atom": -2.221, "structure_is_from": "OQMD"}], "energy_above_that_mixture_meV_per_atom": 11}, "notes_on_the_results": {"notes": ["In a separate calculation of its elastic constants at 0 K, a strain lowered the structure's energy, so it came out mechanically unstable. These values are for it undistorted.", "Through its 4 Se, Ag shares edges with 4 Ag, 2 La and 2 Bi, and corners with 4 Ag (Ag–Se–Ag 93 to 96°), 4 La and 4 Bi. Through its 4 O and 4 Se, La shares faces with 4 La, edges with 4 Ag and 4 Bi, and corners with 8 Ag and 4 La. Through its 4 O and 4 Se, Bi shares faces with 4 Bi, edges with 4 Ag and 4 La, and corners with 8 Ag and 4 Bi.", "The strongest bonds, judged by their lengths, form layers, but the longer bonds between those, of which the shortest is Bi–Se at 3.35 Å, add up to enough for the network to count as three-dimensional.", "The formation energy is relative to fcc Ag, double hcp La, rhombohedral Bi, O₂ molecules and trigonal Se.", "No moments survive from a start with parallel spins.", "The band gap is indirect, from R to Z. The least direct gap lies at Z."]}, "run_times": {"relaxation_and_ground_state": ["The learned potential PET-MAD, first guess at the structure, which DFT may not use (8 atoms): 15 s on 4 vCPUs (AMD EPYC).", "r²SCAN single point, 3 runs (8 atoms): from 11 s (72 k-points) to 17 s (256 k-points) on 4 vCPUs (AMD EPYC), summing to 43 s.", "r²SCAN relaxation, 2 runs (8 atoms): 26 s (147 k-points, 7 steps) and 32 s (256 k-points, 4 steps) on 4 vCPUs (AMD EPYC).", "r²SCAN single point with band energies, 3 runs (8 atoms, 144 k-points): from 17 s (bands at 39 k-points) to 27 s (bands at 102 k-points) on 4 vCPUs (AMD EPYC), summing to 61 s.", "r²SCAN+SOC single point with band energies (8 atoms, 72 k-points, bands at 8 k-points): 34 s on 4 vCPUs (AMD EPYC).", "r²SCAN+SOC single point with band energies (8 atoms, 72 k-points, with a search for the band edges over many further k-points): 25 s on 16 vCPUs (AMD EPYC).", "Together these used 21 vCPU-minutes."]}}